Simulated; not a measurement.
{"formula": "Al7BN8", "space_group": "Cm", "property": "point defect", "of": {"defect": "Be on B's site"}, "method": {"name": "DD-RSH-CAM supercell at one k-point, with the atoms relaxed from where r²SCAN left them after a search in PBEsol, and corrected for its size, with r²SCAN's changes of energy in a larger supercell of 240 atoms", "program": "VASP 6.6.1, with our DFT code for the band gap and the permittivities, and pydefect 0.10.1 for the correction", "known_error": "Four deep acceptors' levels were 0.4 to 1.2 eV deeper than measured; those tests had no larger supercell and no relaxation in the hybrid."}, "notes": ["Charges from +1 to −1 were calculated, in a supercell of 96 atoms whose images lie 9.8 Å apart. There, at one mean-value k-point, away from Γ, VASP relaxed 14 defect structures with PBEsol, and then, with r²SCAN, the best at each charge that the defect held. A relaxation stops, often at its first step in the second functional, once it is predicted to gain under 4 meV more in the first or 8 meV in the second, and that gain is counted. One that runs out of steps may have up to 50 meV left. The size correction (after Kumagai and Oba) uses a static permittivity of 8.9 to 9.6 by axis.", "Only the nearest neighbours are listed, so longer bonds may be left out.", "The remaining notes are on the crystal's structure and ground state.", "The gap in r²SCAN is typically 20 to 30% too narrow, by our tests."], "structure": {"cell": {"a": 9.765, "b": 6.091, "c": 7.182, "beta": 132.7}, "sites": [["Al", "2a", 0, 0, 0], ["Al", "2a", 0.0951, 0, 0.6771], ["Al", "2a", 0.5158, 0, 0.004], ["Al", "4b", 0.2637, 0.2519, 0.5113], ["Al", "4b", 0.3422, 0.2446, 0.1726], ["B", "2a", 0.5887, 0, 0.6741], ["N", "2a", 0.3235, 0, 0.0039], ["N", "2a", 0.4203, 0, 0.6709], ["N", "2a", 0.7938, 0, 0.9766], ["N", "2a", 0.9055, 0, 0.6749], ["N", "4b", 0.0727, 0.2707, 0.5221], ["N", "4b", 0.1504, 0.2458, 0.1743]], "relaxed_in": "r²SCAN", "starting_structure": "an ordered model of a disordered alloy, made by putting other elements into a structure from the Materials Project or the Crystallography Open Database and relaxing it with the learned potential PET-OMat"}, "values": {"host_band_gap_eV": 5.96, "stable_charges": [0, -1], "further_charges_may_be_stable": true, "transition_levels": [{"charges": "0/-1", "above_valence_band_eV": 1.54, "below_conduction_band_eV": 4.43}], "capture_of_a_carrier": {"charge_before": 0, "captures": "electron", "zero_phonon_line_eV": 4.43, "relaxation_energy_eV": 1.19, "mean_phonon_energy_meV": 72, "huang_rhys_factor": 16.6, "classical_barrier_to_nonradiative_capture_eV": 2.21, "emission_peak_if_radiative_eV": 3.24, "emission_width_at_300_K_eV": 0.73}}, "ground_state": {"method": "r²SCAN", "program": "our DFT code", "energy_above_hull_meV_per_atom": 136, "magnetic_order": "none"}, "notes_on_the_results": {"notes": ["VASP then relaxed the perfect cell and four of the defect's structures in DD-RSH-CAM, on the same lattice. The perfect cell's atoms moved by up to 0.01 Å, which gained 0.01 eV, and the defect's structures were given the same moves beforehand. The valence-band top is the perfect cell's highest level, moved by r²SCAN's step from its k-point to the true top. The gap of 5.96 eV is DD-RSH-CAM's by our DFT code on r²SCAN's structure, plus the 0.01 eV by which relaxing widened it at the cell's k-point. DD-RSH-CAM's share of exact exchange falls from 100% at short range to 23% at long range, which is the inverse of the crystal's electronic permittivity, and is half way between at 0.3 Å.", "With r²SCAN, VASP also relaxed the states that are stable or nearly so in a larger supercell, of 240 atoms whose images lie 14.4 Å apart, and corrected them likewise. That changed their energies by −0.03 eV at 0 and −0.04 eV at −1. DD-RSH-CAM wasn't run in that cell, and its energies at those charges are given the same changes.", "As the Fermi level rises through the gap, the defect's charge goes from 0 to −1. (0/−1) lies 1.54 eV above the valence-band top and 4.43 eV below the conduction-band bottom. No positive state was found to be stable in the gap (but no starting structure put a second hole into the first one's distortion).", "Counting from the valence-band top, the study from r²SCAN's energies, in HSE06's gap of 5.1 eV, has (0/−1) at 1.06 eV. That puts (0/−1) 4.02 eV below HSE06's conduction-band bottom. That study's energy at a charge of 0 isn't plain r²SCAN's, whose self-interaction tends to spread a carrier. The trapped hole's energy is taken from its orbital, as calculated in the same structure without that carrier.", "At a charge of −1, it has 4 N at 1.79 to 1.90 Å, where B had 4 N at 1.63 to 1.71 Å. At a charge of 0, with one unpaired electron and 75% of the atoms' spin on one N, it has 3 N at 1.69 to 1.73 Å, where B had 4 N at 1.63 to 1.71 Å (of which 1 N is now 2.75 Å away), and lies 0.5 Å off the site.", "At a charge of +1 it can rearrange, but the best such structure that was found misses being stable by 0.08 eV where it comes nearest: it has 4 N at 1.62 to 1.94 Å, where B had 4 N at 1.63 to 1.71 Å, and lies 0.3 Å off the site, and one Al atom has moved 0.9 Å away from the defect's site.", "The defect's own relaxation in DD-RSH-CAM gained 0.04 eV at +1, 0.02 eV at 0 and 0.01 eV at −1. With self-interaction taken out, the study in r²SCAN traps a hole 1.06 eV from the valence-band top, at a charge of 0. Methods can differ by half an eV or more on such a carrier, even on one structure.", "At a charge of 0 the defect can capture an electron from the conduction-band bottom, which frees 4.43 eV. The atoms then move, by 2.5 amu^½ Å in mass-weighted distance, and give 1.19 eV to phonons, so the emission peaks at 3.24 eV. Of that relaxation, 0.22 eV is the correction for the cell's size, mostly for the ions' polarisation beyond it. The motion and its forces are only those within the cell. By the forces that set off that motion, the phonons' mean energy is 72 meV, and so the Huang–Rhys factor is 17. That makes the band 0.69 eV wide at half its height in the cold, and 0.73 eV at 300 K. The two states' parabolas cross 2.2 eV up, which is the classical barrier to capture without light. Any error in DD-RSH-CAM's gap passes into these energies. Stiff modes rule the phonons' mean energy, so the Huang–Rhys factor is a lower bound. This hybrid's light wasn't checked against measurement."]}, "run_times": {"this_property": ["Our DFT code, r²SCAN DFPT permittivity and Born charges with their ground state (16 atoms, 4×4×4 k-mesh, further k-points of its own for the field's response): 8 s on 16 vCPUs (AMD EPYC).", "Our DFT code, RPA@r²SCAN dielectric matrix at one q-point with its ground state (16 atoms, 4 k-points, 655 empty bands, 150 eV screening cutoff): 11 s on 16 vCPUs (AMD EPYC).", "Our DFT code, DD-RSH-CAM single point (16 atoms, 32 k-points): 24 s on 16 vCPUs (AMD EPYC).", "Our DFT code, r²SCAN single point (16 atoms, 4×4×4 k-mesh): 10 s on 4 vCPUs (AMD EPYC).", "Our DFT code, HSE06 single point (16 atoms, 32 k-points): 18 s on 16 vCPUs (AMD EPYC).", "Our DFT code, r²SCAN single point with band energies (16 atoms, 108 k-points, bands at 4 k-points): 11 s on 4 vCPUs (AMD EPYC).", "Our DFT code, r²SCAN DFPT Γ-point phonons, permittivity and Born charges with their ground state (16 atoms, 4×4×4 k-mesh, further k-points of its own for the field's response): 24 s on 16 vCPUs (AMD EPYC).", "pydefect, finite-size charge corrections, 25 runs: 1 to 4 s each on 4 vCPUs, summing to 59 s.", "Its runs, timed or not, include those on the perfect crystal, and the semilocal search for the defect's structures."]}}